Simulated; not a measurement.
{"formula": "BaAgNbS4", "space_group": "P2_1/m", "property": "effective masses", "method": {"name": "r²SCAN+rVV10 without spin–orbit coupling or phonons, as the bare bands' conductivity masses, averaged over each edge's carriers at 300 K", "program": "The DFT code and BoltzTraP2 26.3.1", "known_error": "In our tests against HSE06 with spin–orbit coupling, r²SCAN's mean masses were 8% off for the electrons of 12 semiconductors and 13% off for the holes of nine, which were mostly too light."}, "notes": ["A carrier's mass is the harmonic mean over directions.", "The distance to the next band is the least at one k-point, among the states within 0.1 eV of the edge.", "Coordinates of k are in the reciprocal axes of the conventional cell.", "The remaining notes are on the crystal's structure and ground state.", "r²SCAN+rVV10 puts Cu's and Ag's filled d levels too high, so such a compound's gap is typically 0.6 to 1.1 eV too narrow, and can close."], "structure": {"cell": {"a": 6.093, "b": 7.125, "c": 8.524, "beta": 104.82}, "sites": [["Ag", "2e", 0.2096, 0.25, 0.3714], ["Ba", "2e", 0.2546, 0.25, 0.9194], ["Nb", "2e", 0.6991, 0.25, 0.3147], ["S", "2e", 0.8575, 0.25, 0.0959], ["S", "2e", 0.9565, 0.25, 0.5602], ["S", "4f", 0.4621, -0.0022, 0.2716]], "relaxed_in": "r²SCAN+rVV10", "starting_structure": "a calculated one from the Alexandria database"}, "values": {"electron_mass_mₑ": 2.8, "electron_masses_by_direction_mₑ": {"at 9° from the normal to the ab plane": 2.2, "along b": 2.8, "at 9° from a": 3.9}, "electron_density_of_states_mass_mₑ": 4.2, "effective_density_of_conduction_states_at_300_K_per_cm3": 2.2e+20, "conduction_bottom_at": "Γ", "distance_to_the_next_conduction_band_eV": 0.0, "hole_mass_mₑ": 1.6, "hole_masses_by_direction_mₑ": {"at 6° from the normal to the bc plane": 1.0, "along b": 2.1, "at 6° from c": 2.8}, "hole_density_of_states_mass_mₑ": 2.5, "effective_density_of_valence_states_at_300_K_per_cm3": 9.7e+19, "valence_top_at": "near k = (0.5, 0.08, 0)", "distance_to_the_next_valence_band_eV": 0.0}, "ground_state": {"method": "r²SCAN+rVV10", "program": "dft", "energy_above_hull_meV_per_atom": 64, "magnetic_order": "none"}, "run_times": {"this_property": ["r²SCAN+rVV10 single point with band energies, 6 runs (14 atoms, 24 k-points): from 11 s (bands at 34 k-points) to 28 s (bands at 320 k-points) on 16 vCPUs (AMD EPYC), summing to 2.2 min.", "r²SCAN+rVV10 single point with band energies (14 atoms, 24 k-points, bands at 1 k-point): 13 s on 4 vCPUs (AMD EPYC).", "BoltzTraP2, band interpolation and Boltzmann transport (14 atoms, 8 bands, 598 irreducible k-points): 27 s on 4 vCPUs (AMD EPYC).", "Together these used 38 vCPU-minutes."]}}